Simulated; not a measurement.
{"formula": "MgPdCuAg", "space_group": "F-43m", "property": "relaxed structure and formation energy", "method": {"name": "r²SCAN", "program": "dft", "known_error": "On alloys and other crystals with few anions or none in our tests, it missed measured formation enthalpies by 0.05 eV per atom and volumes by 1.5% on average. Its competing phases and elements may have used any of our builds. Put on one zero, their energies agreed within 0.13 meV per atom in nine of ten, but about one magnetic run in fifty ended in another state."}, "notes": ["A learned potential took the relaxation's first steps, and DFT finished it. No distortion of lower symmetry was looked for, except any that an order of spins or orbitals brings, so the crystal may be unstable against one.", "The hull is built from a list of measured and predicted phases of these elements, in the same method. Most of those were relaxed by a learned potential and then loosely by DFT, which in a few left the potential's cell as it was.", "In our tests the cohesive energies of 22 transition metals missed by 0.4 eV per atom on average, and a compound carries its elements' errors in proportion.", "The states at the Fermi level are averaged over about 0.1 eV.", "The formation energy is relative to hcp Mg, fcc Pd (ferromagnetic in r²SCAN, unlike the real metal; the moments lower that metal by about 10 meV per Pd atom), fcc Cu and fcc Ag.", "Our list of phases has no other structure of this formula, so none was compared."], "values": {"formation_energy_eV_per_atom": -0.252, "energy_above_hull_meV_per_atom": 107, "cohesive_energy_eV_per_atom": 3.4, "band_gap_eV": 0.0, "states_at_fermi_level_per_eV_per_atom": 0.32, "unenhanced_sommerfeld_coefficient_mJ_per_K2_per_mol_of_atoms": 0.76, "density_g_per_cm3": 8.35, "volume_Å3_per_atom": 15.03, "magnetic_order": "none", "dimensions_of_bonding": 3, "is_polar": false, "nearest_neighbours_Å": {"Mg–Ag": 2.69, "Mg–Pd": 2.69, "Pd–Cu": 2.69}, "neighbours": {"Mg": "4 Pd at 2.69 Å, 4 Ag at 2.69 Å and 6 Cu at 3.11 Å", "Pd": "4 Cu at 2.69 Å, 4 Mg at 2.69 Å and 6 Ag at 3.11 Å", "Cu": "4 Pd at 2.69 Å, 4 Ag at 2.69 Å and 6 Mg at 3.11 Å", "Ag": "4 Mg at 2.69 Å, 4 Cu at 2.69 Å and 6 Pd at 3.11 Å"}, "lowest_mixture_of_other_formulas": [{"formula": "MgPd", "space_group": "Pm-3m", "share_of_atoms": 0.5, "formation_energy_eV_per_atom": -0.717, "structure_is_from": "the Materials Project"}, {"formula": "Ag", "share_of_atoms": 0.25}, {"formula": "Cu", "share_of_atoms": 0.25}], "energy_above_that_mixture_meV_per_atom": 107}, "structure": {"cell": {"a": 6.218}, "sites": [["Mg", "4a", 0, 0, 0], ["Pd", "4c", 0.25, 0.25, 0.25], ["Cu", "4b", 0.5, 0.5, 0.5], ["Ag", "4d", 0.75, 0.75, 0.75]], "relaxed_in": "r²SCAN", "before_relaxation": {"source": "a calculated one from the Alexandria database", "space_group": "F-43m", "cell": {"a": 6.298}, "sites": [["Mg", "4a", 0, 0, 0], ["Pd", "4c", 0.25, 0.25, 0.25], ["Cu", "4b", 0.5, 0.5, 0.5], ["Ag", "4d", 0.75, 0.75, 0.75]]}}, "notes_on_the_results": {"notes": ["No lower state came from starting with parallel spins."]}, "run_times": {"relaxation_and_ground_state": ["The learned potential PET-MAD, first guess at the structure, which DFT may not use (4 atoms): 12 s on 4 vCPUs (AMD EPYC).", "r²SCAN single point, 4 runs (4 atoms): from 5 s (8×8×8 k-mesh, light settings) to 7 s (6×6×6 k-mesh, spin-polarised) on 4 vCPUs (Intel Xeon), summing to 24 s.", "r²SCAN relaxation, 2 runs (4 atoms, 4 steps): 11 s (9×9×9 k-mesh) and 17 s (15×15×15 k-mesh) on 4 vCPUs (Intel Xeon).", "r²SCAN single point with band energies (4 atoms, 9×9×9 k-mesh, bands at 132 k-points): 13 s on 4 vCPUs (Intel Xeon).", "Together these used 5.1 vCPU-minutes."]}}